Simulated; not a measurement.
{"formula": "LaV3O9", "space_group": "P2_1/m", "property": "point defect", "of": {"defect": "N on O's site", "site": ["O", "4f", 0.3883, 0.5926, 0.5598]}, "method": {"name": "r²SCAN supercell at one k-point, searched from several starting structures in PBEsol, corrected for its size, and set against HSE06's band edges", "program": "VASP 6.6.1, with our DFT code for the band edges and the permittivity, and pydefect 0.10.1 for the correction", "known_error": "Twenty-four acceptors' levels were 0.26 eV from measured ones on average, and mostly too deep; formation energies were 0.5 eV off for Schottky and Frenkel pairs, nearly all in halides, and a like calculation of neutral oxygen vacancies was 0.8 eV off."}, "notes": ["No charge more positive than +3 was calculated, though it may reach one, so a level may be missing, and the formation energy too high. Only the nearest neighbours are listed, so longer bonds may be left out. In such a compound of V, HSE06's gap may be too wide as well as too narrow, and the levels' depths err with it. The edges' error also passes into the formation energies of charged states, and of those with a shallow or localised carrier.", "The remaining notes are on the crystal's structure and ground state.", "In our tests on thirteen oxides of pentavalent V, the gap in r²SCAN was from 13% narrower than the measured one to 30% wider, and more often wider."], "structure": {"cell": {"a": 4.974, "b": 9.489, "c": 7.44, "beta": 100.25}, "sites": [["La", "2e", 0.0784, 0.25, 0.0009], ["V", "2e", 0.7358, 0.25, 0.3487], ["V", "4f", 0.4441, 0.5725, 0.3011], ["O", "2e", 0.0654, 0.25, 0.3532], ["O", "2e", 0.6141, 0.25, 0.125], ["O", "2e", 0.7165, 0.25, 0.723], ["O", "4f", 0.2227, 0.0089, 0.1442], ["O", "4f", 0.2817, 0.1096, 0.7815], ["O", "4f", 0.3883, 0.5926, 0.5598]], "relaxed_in": "r²SCAN", "starting_structure": "a calculated one from the Materials Project"}, "values": {"host_band_gap_eV": 4.2, "stable_charges": [3, 2, 1, -1], "further_charges_may_be_stable": true, "transition_levels": [{"charges": "+3/+2", "above_valence_band_eV": 1.56, "below_conduction_band_eV": 2.64}, {"charges": "+2/+1", "above_valence_band_eV": 1.81, "below_conduction_band_eV": 2.4}, {"charges": "+1/-1", "above_valence_band_eV": 1.98, "below_conduction_band_eV": 2.22}], "formation_energy_with_fermi_level_at_valence_band_top_eV": {"+3": -1.13, "+2": 0.43, "+1": 2.24, "0": 4.39, "-1": 6.21}, "formation_energy_with_fermi_level_in_mid_gap_eV": 4.11, "growth_for_these_energies": {"favours_the_defect": "most", "chemical_potentials_from_elements_at_0_K_eV": {"N": -1.03, "O": -1.38}, "in_equilibrium_with": ["the phases into which the crystal would decompose, in its place", "N₂ gas at 1000 K and 1 bar", "solid LaVO₄ from the Materials Project", "solid V₆O₁₃ from the Materials Project"]}, "unpaired_electrons": {"+3": 0, "+2": 1, "+1": 0, "-1": 0}, "capture_of_a_carrier": {"charge_before": 0, "captures": "electron", "zero_phonon_line_eV": 2.39, "relaxation_energy_eV": 0.8, "mean_phonon_energy_meV": 69, "huang_rhys_factor": 11.6, "classical_barrier_to_nonradiative_capture_eV": 0.78, "emission_peak_if_radiative_eV": 1.59, "emission_width_at_300_K_eV": 0.59}}, "ground_state": {"method": "r²SCAN", "program": "our DFT code", "energy_above_hull_meV_per_atom": 14, "magnetic_order": "none"}, "notes_on_the_results": {"notes": ["Charges from +3 to −1 were calculated, in a supercell of 78 atoms whose images lie 9.5 Å apart. There, at one mean-value k-point, away from Γ, VASP relaxed 16 defect structures with PBEsol, and then, with r²SCAN, the best at each charge that the defect held. A relaxation stops, often at its first step in the second functional, once it is predicted to gain under 4 meV more in the first or 8 meV in the second, and that gain is counted. One that runs out of steps may have up to 50 meV left. The size correction (after Kumagai and Oba) uses a static permittivity of 10 to 20 by axis. Of three sites it is on the one that is lowest at a charge of −1, by 0.51 and 0.75 eV in PBEsol. Its other charges were started only there, and on another site its levels may differ. Of the six sites that O has, only three were calculated.", "Aligned by the mean electrostatic potential, HSE06's valence-band top lies 0.69 eV below r²SCAN's, and its conduction-band bottom 0.62 eV above r²SCAN's, whose gap is 2.89 eV with the supercell's settings. Unless it is said below, a deep level stays put while those edges move, so its depth changes by that edge's shift.", "The level (+1/−1) takes more than one electron at once (negative U), and there the charge 0 lies 0.17 eV higher.", "At a charge of −1, it has 3 V at 1.79 to 1.97 Å, where O had 3 V at 1.80 to 2.00 Å. At a charge of +1, it has 1 O at 1.38 Å and 3 V at 1.93 to 2.13 Å, where O had 3 V at 1.80 to 2.00 Å, and lies 0.3 Å off the site, and one O atom has moved 1.1 Å towards the defect's site. At a charge of +2, with one unpaired electron and 72% of the atoms' spin on one N and one O, it has 1 O at 1.26 Å and 1 V at 2.01 Å, where O had 3 V at 1.80 to 2.00 Å (of which 2 V are now 2.05 to 2.46 Å away), and lies 0.5 Å off the site, and one V atom has moved 1.1 Å off its site. At a charge of +3, it has 1 O at 1.19 Å and 1 V at 2.11 Å, where O had 3 V at 1.80 to 2.00 Å (of which 2 V are now 2.09 to 2.99 Å away), and lies 0.9 Å off the site, and one V atom has moved 1.3 Å off its site.", "These energies put the crystal 14 meV per atom above its competing phases of other formulas, which is within the functional's error, so it is taken as level with them, which narrows the chemical potentials' range or fixes them.", "At a charge of 0 the defect can capture an electron from the conduction-band bottom, which frees 2.39 eV. The atoms then move, by 2.3 amu^½ Å in mass-weighted distance, and give 0.80 eV to phonons, so the emission peaks at 1.59 eV. Of that relaxation, 0.29 eV is the correction for the cell's size, mostly for the ions' polarisation beyond it. The motion and its forces are only those within the cell. By the forces that set off that motion, the phonons' mean energy is 69 meV, and so the Huang–Rhys factor is 12. That makes the band 0.55 eV wide at half its height in the cold, and 0.59 eV at 300 K. The two states' parabolas cross 0.78 eV up, which is the classical barrier to capture without light. Any error in HSE06's gap passes into these energies. This capture is at the level (0/−1), 1.81 eV above the valence-band top and 2.39 eV below the conduction-band bottom. That isn't among the levels above, since the state at a charge of 0 misses being stable by 0.17 eV where it comes nearest. In that state, with one unpaired electron and 51% of the atoms' spin on one N, it has 3 V at 1.86 to 2.05 Å, where O had 3 V at 1.80 to 2.00 Å. Stiff modes rule the phonons' mean energy, so the Huang–Rhys factor is a lower bound. The electron is taken from its band's edge, though by this method it first traps itself in this crystal, by 0.50 eV, which would lower the zero-phonon line by as much. In our tests in GaN, this method's emission peaks were 0.15 to 0.9 eV too low.", "N₂ and O₂ are taken as no richer than at 1000 K and 1 bar, and all else is at 0 K. With the Fermi level less than 0.38 eV above the valence-band top its energy is below zero, so it would form until it had pushed the Fermi level back."]}, "run_times": {"this_property": ["Our DFT code, r²SCAN single point (26 atoms, 24 k-points): 10 s on 4 vCPUs (AMD EPYC).", "Our DFT code, HSE06 single point with band energies (26 atoms, 24 k-points, bands at 3 k-points): 2.2 min on 16 vCPUs (AMD EPYC).", "Our DFT code, r²SCAN single point with band energies (26 atoms, 63 k-points, bands at 4 k-points): 9 s on 16 vCPUs (AMD EPYC).", "Our DFT code, r²SCAN DFPT Γ-point phonons, permittivity and Born charges with their ground state (26 atoms, 48 k-points, further k-points of its own for the field's response): 98 s on 16 vCPUs (AMD EPYC).", "pydefect, finite-size charge corrections, 19 runs: 2 to 4 s each on 4 vCPUs (AMD EPYC), summing to 55 s.", "Its runs, timed or not, include those on the perfect crystal, and any on an element, but not those behind its hull of competing phases."]}}